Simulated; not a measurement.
{"formula": "Zr4CN3", "space_group": "Pm-3m", "property": "surface energy and work function", "of": {"face": "(1 0 0)", "terminations": ["Zr2N2, with Zr2CN at 2.31 Å beneath it as cut", "Zr2CN, with Zr2N2 at 2.31 Å beneath it as cut"]}, "method": {"name": "r²SCAN on a slab", "program": "dft", "known_error": "In our r²SCAN tests, work functions were 0.2 eV too low on average and up to 0.7 (37 faces of 16 crystals), and five elements' mean surface energies within 21% of measurement; compounds' are untested."}, "notes": ["The surface stress is rough: in our test on one face of a metal, it went from 0.8 to 1.9 N/m with the mesh and the thickness.", "The cut breaks 37.5 Zr–Zr (3.26 Å), 14.1 Zr–N (2.31 Å) and 4.7 Zr–C (2.31 Å) bonds per nm², for the two new faces together.", "The slab's two sides differ, so its energy and stress are their means, and any pair of numbers is in the order of the terminations.", "The slab is bare and stoichiometric. A learned potential (PET-OMat) chose its cut and starting positions, from which r²SCAN relaxed it, with its middle held. A reconstruction may have been missed, and no other thickness was tried."], "caution": "Some of these results are doubtful; see the notes after them.", "values": {"mean_surface_energy_J_per_m2": 1.58, "work_function_eV": [2.13, 2.73], "mean_tensile_surface_stress_averaged_over_directions_N_per_m": 3.3, "outer_atoms_move_out_from_slab_middle_A": [{"Zr": -0.12, "N": 0.03}, {"Zr": -0.1, "C": 0.08, "N": -0.05}]}, "structure": {"cell": {"a": 4.617}, "sites": [["Zr", "1a", 0, 0, 0], ["Zr", "3c", 0, 0.5, 0.5], ["C", "1b", 0.5, 0.5, 0.5], ["N", "3d", 0.5, 0, 0]], "relaxed_in": "r²SCAN", "starting_structure": "a calculated one from the Alexandria database", "slab": {"atoms": 24, "thickness_A": 13.9, "surface_cell": {"a": 4.62, "b": 4.62, "gamma": 90.0}}}, "ground_state": {"method": "r²SCAN", "program": "dft", "energy_above_hull_meV_per_atom": 5, "magnetic_order": "none"}, "notes_on_the_results": {"notes": ["The final run, on a finer mesh than the relaxation's, leaves forces of up to 0.10 eV/Å, so the moves are rough."]}, "run_times": {"this_property": ["The learned potential PET-OMat, first guess at the structure, which DFT may not use (8 atoms): 12 s on 4 vCPUs (AMD EPYC).", "The learned potential PET-OMat, screening and relaxations of candidate slabs, 3 runs (at most 112 atoms): from 35 s to 49 s (both of those: 1 face) on 16 vCPUs, summing to 2.1 min.", "r²SCAN relaxation in a fixed cell, 4 runs (cell with vacuum, 6 steps): from 18 s (24 atoms, 64 k-points) to 1.9 min (40 atoms, 32 k-points) on 16 vCPUs (Intel Xeon), summing to 4.3 min.", "r²SCAN single point, 4 runs (cell with vacuum): from 23 s (24 atoms, 144 k-points) to 67 s (40 atoms, 72 k-points) on 16 vCPUs (Intel Xeon), summing to 3.7 min.", "r²SCAN single point, 3 runs (8 atoms): from 22 s (2,160 k-points) to 51 s (2,304 k-points) on 4 vCPUs (Intel Xeon), summing to 2.0 min.", "Together these used 2.8 vCPU-hours.", "These runs were for 4 cuts of its faces together."]}}